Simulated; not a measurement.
{"formula": "CeEuAl2O6", "space_group": "Imm2", "property": "Bader charges", "method": {"name": "r²SCAN, with Bader's analysis of the density", "program": "our DFT code", "known_error": "In our tests on over 100 crystals, our DFT code's and VASP's mean charges of an element differed by 0.01 e in the median, and by about 0.3 e at most, in perchlorates, where our DFT code's match a calculation with all the electrons."}, "notes": ["A Bader charge is not an oxidation state: in a salt it's usually smaller, and in an alloy it also counts how the atoms share the space.", "Our own script averages the atoms' charges, and gives any maximum of the density on a bond between two like atoms of a non-metal or metalloid to those atoms.", "The remaining notes are on the crystal's structure and ground state.", "r²SCAN leaves the 4f electron of trivalent Ce at the Fermi level, which can make an insulator a metal. A partly filled 4f shell has several states in r²SCAN, and a calculation can end in one that is up to 0.1 eV per atom above the lowest. r²SCAN puts Eu's filled 4f levels too high, which narrows the gap of a compound of divalent Eu or closes it, and its volume can be 5% too small. It also binds trivalent Eu too weakly, by about 0.6 eV for each Eu atom beyond its usual error, in our test against measurement.", "Without a U, r²SCAN can turn an insulating oxide or halide with moments into a metal.", "r²SCAN can give a metal moments that are too large, or that the real one lacks, and can choose the wrong order."], "caution": "Some of these results are doubtful; see the notes after them.", "values": {"mean_charges_e": null}, "structure": {"cell": {"a": 5.294, "b": 7.466, "c": 5.333}, "sites": [["Ce", "2a", 0, 0, 0], ["Eu", "2b", 0, 0.5, 0.0079], ["Al", "4d", 0, 0.251, 0.5042], ["O", "2a", 0, 0, 0.4366], ["O", "2b", 0, 0.5, 0.5625], ["O", "8e", 0.2475, 0.2168, 0.7566]], "relaxed_in": "r²SCAN", "starting_structure": "a calculated one, made by putting other elements into a structure from the Materials Project or the Crystallography Open Database and relaxing it with the learned potential PET-OMat"}, "ground_state": {"method": "r²SCAN", "program": "our DFT code", "energy_above_hull_meV_per_atom": 0, "magnetic_order": "ferrimagnetic", "kind_of_order_is_decided_in_this_method": false}, "notes_on_the_results": {"notes": ["A run for this analysis departs from the ground state's: the energy differs by over 25 meV per atom and a moment differs by 4.03 μB. So one of the two isn't converged, or they are in different states. For that reason its figures, which follow, don't count as the crystal's values.", "Bader charges, in e, as each element's mean: Ce +2.21, Eu +2.00, Al +2.60 and O −1.57.", "The atoms' regions have mean volumes, in Å³, of: Ce 15.6, Eu 14.5, Al 3.1 and O 11.5.", "The remaining notes are on the crystal's structure and ground state.", "The crystal's relaxation began in space group R32 with 10 atoms in the primitive cell, and didn't keep that symmetry.", "Its Eu has a moment of about 6 μB, which marks it as trivalent, or nearly so. The real trivalent ion has no moment in its ground state, since its orbital moment, which is left out here, cancels its spin. r²SCAN also puts its one empty majority-spin 4f level at or just above the Fermi level, which closes any real gap or makes it far too narrow.", "The magnetic order is undecided, since the lowest states are too close to rank with confidence."]}, "run_times": {"this_property": ["Our DFT code, r²SCAN single point with Bader charges, with its SCF unconverged (20 atoms, 512 k-points, spin-polarised): 22 min on 16 vCPUs (Intel Xeon).", "Our DFT code, r²SCAN single point with Bader charges (20 atoms, 512 k-points, spin-polarised): 50 min on 32 vCPUs (Intel Xeon).", "Together these used 33 vCPU-hours."]}}